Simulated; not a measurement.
{"formula": "LiTl2SrBr5", "space_group": "Cmc2_1", "property": "band gap", "method": {"name": "HSE06, without phonons or spin–orbit coupling, but for the values that name the coupling", "program": "dft", "known_error": "In our tests on ten halides of Tl or Pb, HSE06 without spin–orbit coupling missed the measured gap by 0.3 eV on average, either way."}, "notes": ["The change that spin–orbit coupling makes to the gap is from HSE06 made self-consistent with it.", "In our tests on five halides of Tl or Pb, HSE06's gap with the coupling was 0.4 to 1.0 eV narrower than the measured one.", "Coordinates of k are in the reciprocal axes of the conventional cell."], "structure": {"cell": {"a": 4.495, "b": 18.766, "c": 13.443}, "sites": [["Li", "4a", 0, 0.0448, 0], ["Tl", "4a", 0, 0.3764, 0.0995], ["Tl", "4a", 0, 0.3974, 0.7453], ["Sr", "4a", 0, 0.2992, 0.4041], ["Br", "4a", 0, 0.0095, 0.6661], ["Br", "4a", 0, 0.1398, 0.4198], ["Br", "4a", 0, 0.1827, 0.0557], ["Br", "4a", 0, 0.2113, 0.7539], ["Br", "4a", 0, 0.4619, 0.4124]], "relaxed_in": "r²SCAN+rVV10", "starting_structure": "a calculated one from the Alexandria database"}, "values": {"band_gap_eV": 3.82, "gap_type": "indirect", "valence_top_at": "Γ", "conduction_bottom_at": "zone-boundary point k = (0, 1, 0)", "least_direct_gap_eV": 3.85, "least_direct_gap_at": "zone-boundary point k = (0, 1, 0)", "band_gap_with_spin_orbit_eV": 3.53, "gap_type_with_spin_orbit": "indirect, but nearly direct", "least_direct_gap_with_spin_orbit_eV": 3.55}, "ground_state": {"method": "r²SCAN+rVV10", "program": "dft", "energy_above_hull_meV_per_atom": 25, "band_gap_eV": 3.4, "band_gap_with_spin_orbit_eV": 3.1, "magnetic_order": "none"}, "run_times": {"this_property": ["HSE06 single point with band energies, 2 runs (18 atoms, 10 k-points): 25 s (bands at 5 k-points) and 50 s (bands at 3 k-points) on 16 vCPUs (Intel Xeon).", "HSE06+SOC single point with band energies (18 atoms, 10 k-points, bands at 3 k-points): 2.1 min on 32 vCPUs (Intel Xeon).", "Together these used 88 vCPU-minutes."]}}